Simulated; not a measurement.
{"formula": "BaAuScSe3", "space_group": "P2_1/m", "property": "Seebeck coefficient against doping and temperature", "of": {"carriers": "holes"}, "method": {"name": "Boltzmann equation at a constant relaxation time, on r²SCAN's bands with spin–orbit coupling and without rVV10", "program": "The DFT code and BoltzTraP2 26.3.1", "known_error": "In our tests on 18 doped crystals with gaps under 1 eV in r²SCAN, it missed 76 measured coefficients by 24 μV/K in the median, and nine in ten by under 100. Our checks add no k-points between the lines that a note describes, so a value can occasionally be off by several times what they show, above all where many bands cross near an edge, as in a supercell."}, "notes": ["The undoped values hang on the gap, and the coefficient above all on the assumption that electrons and holes have the same relaxation time. At 300 K they hold only for a perfect crystal, since a real one's defects can outnumber so few carriers.", "Each mass is that of one parabolic band with as many holes and the same conductivity or Seebeck coefficient. Those are of the holes alone, and count the undoped crystal's own among them.", "While one sign of carrier conducts, the coefficient depends on how the relaxation time changes with energy, and not on its length. The second set of values has scattering in proportion to the density of states, which in doped crystals missed measurements by more, nearly always falling short, and sometimes had the wrong sign.", "The highest power factor is sought among the dopings of 10¹⁷ to 10²¹ per cm³ that give the coefficient the carriers' own sign, and leave the Fermi level within 0.5 eV of the gap.", "Doping only moves the Fermi level in the static crystal's bands, which is crude at 10²¹ per cm³. Phonon drag and polarons are left out, and whether the crystal can be so doped or so heated isn't calculated."], "caution": "Some of these results are doubtful; see the notes after them.", "values": {"net_doping_per_cm3": [1e+18, 1e+19, 1e+20, 1e+21], "seebeck_coefficient_microvolt_per_K": {"300 K": [446, 255, 103, 16], "600 K": [91, 332, 176, 35], "900 K": [-54, 90, 210, 58]}, "seebeck_coefficient_with_scattering_by_density_of_states_microvolt_per_K": {"300 K": [380, 189, 42, 21], "600 K": [43, 257, 106, 32], "900 K": [-107, 11, 144, 40]}, "seebeck_coefficient_by_axis_microvolt_per_K": {"best conducting": {"300 K": [445, 254, 104, 22], "600 K": [204, 344, 181, 41], "900 K": [58, 184, 221, 61]}, "second": {"300 K": [452, 261, 104, -32], "600 K": [-231, 283, 163, -22], "900 K": [-277, -183, 166, 20]}, "third": {"300 K": [442, 249, 86, -14], "600 K": [317, 300, 141, 15], "900 K": [164, 222, 174, 82]}}, "conductivity_over_relaxation_time_1e18_per_ohm_m_s": {"300 K": [0.054, 0.52, 4.2, 19], "600 K": [0.13, 0.4, 3.4, 18], "900 K": [0.7, 0.73, 2.9, 17]}, "conductivity_over_relaxation_time_by_axis_1e18_per_ohm_m_s": {"best conducting": {"300 K": [0.13, 1.2, 9.6, 51], "600 K": [0.25, 0.94, 8.1, 48], "900 K": [1.3, 1.5, 6.9, 44]}, "second": {"300 K": [0.024, 0.23, 1.9, 5.3], "600 K": [0.1, 0.19, 1.5, 4.7], "900 K": [0.73, 0.57, 1.2, 4.4]}, "third": {"300 K": [0.013, 0.12, 0.93, 1.7], "600 K": [0.022, 0.085, 0.66, 1.7], "900 K": [0.087, 0.11, 0.49, 1.9]}}, "undoped_seebeck_coefficient_microvolt_per_K": {"300 K": -47, "600 K": -61, "900 K": -70}, "undoped_seebeck_coefficient_with_scattering_by_density_of_states_microvolt_per_K": {"300 K": -33, "600 K": -88, "900 K": -120}, "undoped_seebeck_coefficient_by_axis_microvolt_per_K": {"best conducting": {"300 K": 131, "600 K": 66, "900 K": 41}, "second": {"300 K": -510, "600 K": -338, "900 K": -284}, "third": {"300 K": 379, "600 K": 260, "900 K": 153}}, "undoped_conductivity_over_relaxation_time_1e18_per_ohm_m_s": {"300 K": 0.0012, "600 K": 0.12, "900 K": 0.71}, "undoped_conductivity_over_relaxation_time_by_axis_1e18_per_ohm_m_s": {"best conducting": {"300 K": 0.0022, "600 K": 0.23, "900 K": 1.3}, "second": {"300 K": 0.001, "600 K": 0.13, "900 K": 0.76}, "third": {"300 K": 0.00021, "600 K": 0.018, "900 K": 0.085}}, "undoped_carriers_of_each_sign_per_cm3": {"300 K": 1e+16, "600 K": 1.4e+18, "900 K": 9.2e+18}, "fermi_level_below_the_valence_band_top_eV": {"300 K": [-0.07, -0.01, 0.09, 0.31], "600 K": [-0.17, -0.09, 0.05, 0.31], "900 K": [-0.19, -0.16, 0.0, 0.3]}, "conductivity_mass_in_electron_masses": {"300 K": [0.52, 0.54, 0.68, 1.5], "600 K": [0.72, 0.73, 0.83, 1.6], "900 K": [0.92, 0.92, 1.0, 1.7]}, "seebeck_mass_in_electron_masses": {"300 K": [0.69, 0.71, 0.8, 0.53], "600 K": [0.79, 0.8, 0.83, 0.58], "900 K": [0.82, 0.82, 0.82, 0.65]}, "highest_power_factor_over_relaxation_time_1e10_W_per_m_K2_s": {"300 K": 4.6, "600 K": 11, "900 K": 14}, "doping_at_that_power_factor_per_cm3": {"300 K": 5e+19, "600 K": 1e+20, "900 K": 2e+20}, "seebeck_coefficient_at_that_power_factor_microvolt_per_K": {"300 K": 136, "600 K": 157, "900 K": 163}, "gap_of_these_bands_eV": 0.38}, "structure": {"cell": {"a": 8.203, "b": 4.094, "c": 9.461, "beta": 107.13}, "sites": [["Ba", "2e", 0.2203, 0.25, 0.2613], ["Au", "2e", 0.099, 0.25, 0.5937], ["Sc", "2e", 0.6807, 0.25, 0.1575], ["Se", "2e", 0.1026, 0.25, 0.8697], ["Se", "2e", 0.5489, 0.25, 0.8597], ["Se", "2e", 0.7159, 0.25, 0.4528]], "relaxed_in": "r²SCAN+rVV10", "starting_structure": "a calculated one from the Alexandria database"}, "ground_state": {"method": "r²SCAN+rVV10", "program": "dft", "energy_above_hull_meV_per_atom": 45, "magnetic_order": "none"}, "notes_on_the_results": {"notes": ["The undoped crystal's own electrons and holes change the coefficient by 10 μV/K or more up to 10¹⁹ per cm³ at 600 K and up to 10²⁰ at 900 K, and the second set's often at heavier doping and lower temperature too. Those values, of which some even have their sign reversed, hang on the gap, and on giving electrons and holes the same relaxation time. r²SCAN usually makes a gap too narrow. HSE06 gives these bands a gap of 0.87 eV.", "The bands have a gap of 0.38 eV, against a gap of 0.41 eV without spin–orbit coupling.", "Within 0.3 eV of their top, the valence bands have maxima at Γ (one valley).", "The sums count the calculated bands' states within 1.2 eV of the band edges, with BoltzTraP2's limit on the Fermi function's argument (fd._FD_XMAX) set to 60. For the second set, our script finds the mean squared velocity at each energy in bins of 0.005 meV, on up to eight randomly shifted k-meshes.", "BoltzTraP2 interpolated the bands from 754 k-points that symmetry leaves distinct, and misses further points near the edges by about 1 meV. The crystal's lattice planes lie up to 9.0 Å apart, so each k-point near a band edge was put on a line of 16 across the zone, at right angles to those planes. As a check, the sums were repeated with lines of half as many, and with a Fourier series that is smoother from one line to the next, each time with other random shifts. That changes the given tables of Seebeck coefficients and conductivities by 3% or less, with a coefficient's size taken as at least 86 μV/K and at most 500.", "The values without an axis are for grains of all orientations side by side. In so low a symmetry the axes are the conductivity's principal ones, which are found anew at each doping and temperature. It can conduct under 5% as well along the third as it does at best, so the coefficient there is of little use, and a few carriers of the other sign can set it.", "The remaining notes are on the crystal's structure and ground state.", "In r²SCAN+rVV10, a gap as narrow as this crystal's is often half the real one, or less."]}, "run_times": {"this_property": ["r²SCAN single point, 2 runs (12 atoms): 13 s (36 k-points) and 25 s (140 k-points) on 4 vCPUs (AMD EPYC).", "r²SCAN single point with band energies (12 atoms, 80 k-points, bands at 141 k-points): 24 s on 16 vCPUs (AMD EPYC).", "r²SCAN single point with band energies (12 atoms, 80 k-points, bands at 5 k-points): 19 s on 4 vCPUs (AMD EPYC).", "r²SCAN+SOC single point with band energies, 3 runs (12 atoms, 60 k-points): from 27 s (bands at 44 k-points) to 68 s (bands at 81 k-points) on 16 vCPUs, summing to 2.7 min.", "r²SCAN+SOC single point with band energies, 3 runs (12 atoms, 60 k-points, bands at 178 k-points): 56 s to 11 min each on 16 vCPUs (Intel Xeon), summing to 16 min.", "BoltzTraP2, band interpolation and Boltzmann transport, 3 runs (12 atoms, 8 bands): from 9 s (391 irreducible k-points) to 11 s (754 irreducible k-points) on 4 vCPUs (AMD EPYC), summing to 30 s.", "BoltzTraP2, band interpolation and search for valleys (12 atoms, 8 bands, 226 irreducible k-points): 2 s on 4 vCPUs (Intel Xeon).", "Together these used 5.2 vCPU-hours."]}}